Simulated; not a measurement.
{"formula": "InVO4", "space_group": "Cmcm", "property": "the elastic constants, and the bulk, shear and Young's moduli", "method": {"name": "small strains, starting from the crystal as relaxed in vdW-DF-cx", "program": "VASP 6.6.1", "run_in": "vdW-DF-cx", "as_run": ["VASP strained the relaxed crystal, in vdW-DF-cx."], "by_quantity": ["bulk modulus: vdW-DF-cx, Hill's mean"], "in_general": "The cell is strained slightly along each independent direction, its atoms are relaxed, and the elastic constants are read from the stresses, in the ground state's own method and magnetic order. The moduli are Hill's means for a dense polycrystal at 0 K. They say how a perfect crystal gives at first, and nothing of when it yields or breaks. Our DFT code, VASP or ABINIT gives the forces and stresses, and our own scripts fit the constants to them. Outside our DFT code they also relax the atoms, and they correct VASP's stress for its cutoff."}, "notes": ["VASP strained the relaxed crystal, in vdW-DF-cx."], "values": {"bulk_modulus_in_GPa": 80, "shear_modulus_in_GPa": 42, "Young's_modulus_in_GPa": 107}, "structure": {"cell": {"a": 5.768, "b": 8.497, "c": 6.63}, "sites": [["In", "4a", 0, 0, 0], ["V", "4c", 0, 0.362, 0.25], ["O", "8f", 0, 0.2503, 0.0435], ["O", "8g", 0.2435, 0.9782, 0.25]], "relaxed_in": "vdW-DF-cx", "starting_structure": "a measured one from the Crystallography Open Database"}, "notes_on_the_results": {"notes": ["Elastic constants in GPa (atoms relaxed under strains of about 1%, x along a and y in the plane of a and b): C₁₁ = 200, C₁₂ = 62.6, C₁₃ = 72.3, C₂₂ = 93.5, C₂₃ = 38.0, C₃₃ = 141, C₄₄ = 44.0, C₅₅ = 48.9, C₆₆ = 34.1.", "A polycrystal, by Hill's mean: bulk modulus 80.2 GPa, shear modulus 41.7 GPa, Young's modulus 107 GPa, Poisson's ratio 0.28."]}, "run_times": {"this_calculation": ["The learned potential PET-OMat, finite-difference Hessian to precondition DFT's relaxation, 7 runs (12 atoms): 11 to 14 s each on 4 vCPUs (Intel Xeon), summing to 86 s.", "VASP, vdW-DF-cx relaxation in a fixed cell for the elastic constants, 7 runs (12 atoms, 128 k-points): from 2.4 min (2 steps) to 8.6 min (5 steps) on 16 vCPUs, summing to 42 min.", "Together these used 11 vCPU-hours."]}}